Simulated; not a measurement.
{"formula": "CaU2O6", "space_group": "Immm", "property": "electric field gradients and quadrupole couplings", "method": {"name": "r²SCAN+U (U = 1 eV on uranium)", "program": "dft", "known_error": "In our tests on 74 crystals, none a known magnet or with a U, 83 quadrupole couplings lay typically 10% from the measured ones, but small ones can be far off, and in four salts with nearly degenerate d orbitals Fe's Mössbauer splittings were mostly 1.6 to 3 times too large."}, "notes": ["The gradients are for atoms at rest. Vzz is the tensor's principal value of largest size. A coupling is the size of eQVzz/h, for the isotope's tabulated quadrupole moment Q (Stone, IAEA, INDC(NDS)-0833, 2021). A site's number counts its element's sites in the structure's order.", "Spin–orbit coupling is left out, which can move the gradients at and beside U. In our tests it moved some heavy elements' by next to nothing, and Bi's in Bi₂Se₃ by over half.", "The gradients are those of the magnetic state, whose order, uneven filling of the orbitals or slight distortion can give a site a gradient or an asymmetry that the structure's symmetry forbids. Where it makes a site's atoms differ, the largest is given. An NQR line leaves out the hyperfine field of that order, which would split it.", "The remaining notes are on the crystal's structure and ground state.", "The ground state's moments on uranium are the spins alone, without the orbital moments that spin–orbit coupling brings. The real moments on uranium, and their order, may be quite different, or they may vanish.", "In our tests on UO₂, CeO₂ and CeF₃, the gap in r²SCAN+U was about 1 to 3 eV too narrow (against the measured gaps in Chen and Kaltsoyannis, J. Phys. Chem. C 126, 11426, 2022; Lukens et al., Chemical Science, 2023; and Itoh et al., Journal of Luminescence, 2009).", "With spin–orbit coupling a gap in r²SCAN+U is usually too narrow, so it needn't be nearer the real one than the gap without.", "r²SCAN+U can choose the wrong magnetic order, or give one to a crystal that really has none."], "caution": "Some of these results are doubtful; see the notes after them.", "structure": {"cell": {"a": 4.022, "b": 5.338, "c": 10.8}, "sites": [["Ca", "2a", 0, 0, 0], ["U", "4i", 0, 0, 0.3325], ["O", "4h", 0, 0.2335, 0.5], ["O", "8l", 0, 0.2589, 0.1771]], "relaxed_in": "r²SCAN+U (U = 1 eV on uranium)", "starting_structure": "a calculated one, made by putting other elements into a structure from the Materials Project or the Crystallography Open Database and relaxing it with the learned potential PET-OMat"}, "values": {"sites": {"Ca": {"Vzz_1e21_V_per_m2": 1.6, "asymmetry": 0.8, "isotope": "43Ca", "quadrupole_coupling_size_MHz": 1.58, "highest_NQR_line_MHz": 0.315}, "U": {"Vzz_1e21_V_per_m2": null}, "O1": {"Vzz_1e21_V_per_m2": 1.99, "asymmetry": 0.2, "Vzz_axis": "along c", "isotope": "17O", "quadrupole_coupling_size_MHz": 1.23, "highest_NQR_line_MHz": 0.366}, "O2": {"Vzz_1e21_V_per_m2": 1.62, "asymmetry": 0.98, "isotope": "17O", "quadrupole_coupling_size_MHz": 1.0, "highest_NQR_line_MHz": 0.267}}}, "ground_state": {"method": "r²SCAN+U", "program": "dft", "energy_above_hull_meV_per_atom": 1, "magnetic_order": "antiferromagnetic"}, "notes_on_the_results": {"notes": ["In 10²¹ V/m², Vzz comes out as +26.6 (asymmetry 0.18) at U. That isn't given as a value, since the f shell may be partly filled, and this calculation can't be relied on for which of its orbitals are filled.", "By Löwdin's projections, O1's p orbital along the axis of Vzz holds 1.54 electrons, and the two across it 1.63 each on average; O2's p orbital along the axis of Vzz holds 1.56 electrons, and the two across it 1.62 each on average. These counts move charge from anions to cations, so they compare only between sites with like neighbours, and to about 0.03 electron. In our tests an imbalance of under 0.2 electron followed the gradient poorly.", "Where the asymmetry is near 1, Vzz's sign and axis say little.", "The remaining notes are on the crystal's structure and ground state.", "The electrons with a U may settle in several states, and this is the lowest that a search found in this cell."]}, "run_times": {"this_property": ["r²SCAN+U single point with electric field gradients (18 atoms, 216 k-points, spin-polarised): 73 s on 16 vCPUs (Intel Xeon).", "r²SCAN+U single point (18 atoms, 216 k-points, spin-polarised): 79 s on 16 vCPUs (Intel Xeon).", "Together these used 41 vCPU-minutes."]}}